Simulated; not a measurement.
{"step": "CH3NH* → CH3* + NH*", "face": "HfSi(210)", "about": "Part of a network of reactions for the thermal atomic layer deposition of HfSi on itself. The slab was cut from the crystal at rev-vdW-DF2's lattice (a = 6.878, b = 3.778, c = 5.234 Å), and is 6.0 Å thick, with its lowest 42% of atoms held and Si outermost. In rev-vdW-DF2 it had the lowest surface energy of 39 endings of 9 low-index faces that aren't polar, each in its smallest cell, at chemical potentials midway between those of the film's equilibria with its two neighbouring solids. In rev-vdW-DF2's tests of this slab with Cl, CO and an adatom, a finer k-mesh than the energies' moved an energy of adsorption by up to 0.004 eV (0.2%), a wider cell (where the site was the same) by 0.009 eV (0.5%), and more held layers by 0.07 eV (4.1%), where the percentages are of those energies' mean size.", "method": "Plane-wave PAW DFT in our DFT code. rev-vdW-DF2 made the structures and vibrations, from starts that learned potentials proposed, and r²SCAN+rVV10, optB88-vdW and RPBE are single points on those structures. optB88-vdW is close kin to rev-vdW-DF2, so their agreement shows little, and RPBE has no dispersion, so it binds large fragments too weakly. A star marks what is adsorbed. Each fragment is alone in its cell on a clean face, where a film that grows is crowded and rough. Energies are electronic, with no zero-point energy unless they say so. The slab is Hf24Si24, with its lowest 20 atoms held, in a cell of 1.07 nm² by 22.5 Å, with a dipole correction. Its k-mesh is 2×2 shifted for structures and 3×3 for energies, which are extrapolated from a Gaussian smearing of 0.2 eV. Each energy had a search for lower electronic states. rev-vdW-DF2's also tested for a magnet, and the other methods have spin only where it found one. Wavenumbers are with the slab held still, so by the reduced mass the stretch of a bond to one of its atoms is too low, by up to about half where that atom is much the lighter. Reactants and products are each at their lowest found, and apart, from runs that aren't among those timed here. Atoms count as bonded within 1.22 times the sum of their covalent radii plus 0.1 Å, and hollows of different stacking aren't told apart.", "search": "The learned potential PET-MAD began 18 scans and 40 guesses with the bonds half made, and refined the lowest, which it also tried at 24 other places. Another learned potential climbed from 32 copies of the lowest tops. DFT tried 4 of the lowest paths, and a lower one may exist. Moves between sites and conformers are taken to be faster than the step. One calculator jumped between all these structures, which is the likely cause of any warning on its trajectory's energy.", "known_errors": ["Against 15 barriers of small molecules on Ru, Rh, Ir and NiAl, derived from measurements (three are those of functionals that match molecular beams, one of them RPBE), the mean absolute error was 0.41 eV (46% of the mean size) in rev-vdW-DF2, 0.50 (55%) in r²SCAN+rVV10, 0.35 (39%) in optB88-vdW and 0.16 (18%) in RPBE. On average rev-vdW-DF2 put the 7 from the gas 0.56 eV (77%) too low, the 5 splittings on the surface 0.29 eV (31%) too low and the 3 recombinations 0.28 eV (22%) too high. In rev-vdW-DF2, 29 differences between them of over 0.2 eV (0.87 on average) were 58% off, and 86% had the right sign. So rev-vdW-DF2 missed our pass mark (0.2 eV and 25%, with differences under 50% off and 85% right in sign). RPBE met it. Trends between faces are barely tested. No measured case had a halogen, a precursor or a large ligand, or was on Mo or a silicide.", "A random 162 steps were searched again on PET-MAD alone, about three times as hard and from another seed. In rev-vdW-DF2 its top was over 0.1 eV lower (about 14% of a typical barrier) in 24, and that much higher in 11. Only 10 of the lower ones were converged saddles that lead to the products, and those were at most 0.5 eV lower.", "As a test of the program alone, VASP made r²SCAN+rVV10 single points on the same structures for 1099 steps of smaller fragments without spin. Its barriers differed from our DFT code's by a mean 0.004 eV (0.6% of their mean size), and by at most 0.03."], "outcome": "The top is a saddle that was converged on DFT's forces, with a negative curvature along its mode. DFT relaxations from its two sides gave the structures before and after it. Those could stop at 0.05 eV/Å, so either may be a shelf and no true minimum.", "top_above_the_reactants_eV": {"rev-vdW-DF2": 1.28, "r²SCAN+rVV10": 1.34, "optB88-vdW": 1.29, "RPBE": 1.49, "range": "0.21 eV, 16% of their mean size (0.06 eV without RPBE)"}, "reaction_energy_eV": {"rev-vdW-DF2": -0.77, "r²SCAN+rVV10": -0.88, "optB88-vdW": -0.74, "RPBE": -0.46, "range": "0.42 eV, 59% of their mean size (0.14 eV without RPBE)", "signs": "agree"}, "rates": {"about": "By transition-state theory, at kT/h over the highest in free energy of the top and the two sides, with no tunnelling, diffusion or count of equivalent paths. Where two fragments meet, a constant is per site, and is to be multiplied by both coverages. The adsorbate's atoms vibrate harmonically on a rigid slab, with imaginary modes and those under 50 cm⁻¹ raised to that, which understates the entropy of what is loosely bound.", "°C": [200, 300, 400], "forward": {"rev-vdW-DF2_zero_point_change_to_the_top_eV": -0.15, "rev-vdW-DF2_prefactor_over_the_top_at_300_°C_per_s": "1.2e+13", "log10_rate_constant_per_s": {"rev-vdW-DF2": [0.9, 3.1, 4.7], "r²SCAN+rVV10": [0.3, 2.6, 4.2], "optB88-vdW": [0.8, 3.1, 4.6], "RPBE": [-1.3, 1.3, 3.2], "range": [2.2, 1.8, 1.5], "range_without_RPBE": [0.6, 0.5, 0.5]}}, "backward": {"rev-vdW-DF2_zero_point_change_to_the_top_eV": -0.02, "rev-vdW-DF2_prefactor_over_the_top_at_300_°C_per_s": "3.5e+13", "log10_rate_constant_per_s": {"rev-vdW-DF2": [-8.2, -4.4, -1.6], "r²SCAN+rVV10": [-10.1, -5.9, -2.9], "optB88-vdW": [-8.0, -4.2, -1.5], "RPBE": [-7.1, -3.5, -0.9], "range": [3.0, 2.4, 2.0], "range_without_RPBE": [2.1, 1.7, 1.4]}}}, "in_rev-vdW-DF2": {"apart": {"CH3NH*": "N to 1 Hf and 1 Si", "CH3*": "C to 2 Hf and 1 Si; H to 1 Hf (×2)", "NH*": "N to 2 Hf and 1 Si"}, "along_the_path": {"before": {"eV_against_the_top_on_the_structures_mesh": -0.95, "parting_C1–N5_Å": 1.48, "bonded": "C to 1 Hf; H to 1 Hf; N to 2 Hf and 1 Si"}, "top": {"eV_against_the_top_on_the_structures_mesh": 0.0, "parting_C1–N5_Å": 1.96, "bonded": "C to 1 Hf; H to 1 Hf; N to 2 Hf and 1 Si"}, "after": {"eV_against_the_top_on_the_structures_mesh": -1.83, "parting_C1–N5_Å": 2.87, "bonded": "C to 1 Hf; N to 2 Hf and 1 Si"}}, "at_the_top": {"bonds_to_the_slab_Å": {"C1–Hf(s)": [2.5], "H4–Hf(s)": [2.24], "N5–Si(s)": [1.85], "N5–Hf(s)": [2.31, 2.36]}, "own_bonds_Å": {"C1–H2": 1.09, "C1–H3": 1.09, "C1–H4": 1.12, "N5–H6": 1.02}, "bader_charge_e": -1.07, "bader_charges_e": {"C1": -0.13, "H2": 0.05, "H3": 0.06, "H4": 0.01, "N5": -1.46, "H6": 0.4}, "work_function_eV": {"clean": 4.4, "with_it": 3.8}, "d_band_centre_of_the_bonded_atoms_when_clean_eV": 1.42, "largest_move_of_a_slab_atom_Å": 0.23, "wavenumbers_cm-1": "655i 106 149 174 243 353 453 624 741 787 954 1153 1327 1396 2673 3043 3131 3392", "structure_Å": "C1 0.00 0.00 2.08; H2 0.32 0.82 2.72; H3 0.13 -1.00 2.50; H4 -1.08 0.16 1.79; N5 1.53 0.04 0.86; H6 2.12 -0.13 1.68; Hf(s) -0.49 0.13 -0.37; Hf(s) 2.43 -1.22 -0.84; Si(s) 1.79 1.65 -0.01"}}, "run_times": ["a search for a fragment's poses with the learned potential PET-MAD (54 atoms): 170 s on 16 vCPUs (Intel Xeon).", "a search for a step's saddles with the learned potential PET-MAD (54 atoms): 521 s on 16 vCPUs (Intel Xeon).", "rev-vdW-DF2 search for a saddle and its ends in our DFT code, with the learned potential PET-MAD choosing the steps, 2 runs (54 atoms): 397 to 1,334 s each on 16 vCPUs (AMD EPYC, Intel Xeon).", "rev-vdW-DF2 relaxation of a slab in our DFT code (48 atoms): 69 s on 16 vCPUs (Intel Xeon).", "rev-vdW-DF2 single point on a slab in our DFT code, with a search for lower electronic states, 3 runs (48 to 54 atoms): 25 to 248 s each on 16 vCPUs (AMD EPYC, Intel Xeon).", "r²SCAN+rVV10 single point on a slab in our DFT code, with a search for lower electronic states, 2 runs (48 to 54 atoms): 90 to 179 s each on 16 vCPUs (AMD EPYC, Intel Xeon).", "optB88-vdW single point on a slab in our DFT code, with a search for lower electronic states, 2 runs (48 to 54 atoms): 50 s each on 16 vCPUs (AMD EPYC).", "RPBE single point on a slab in our DFT code, with a search for lower electronic states, 2 runs (48 to 54 atoms): 23 to 24 s each on 16 vCPUs (AMD EPYC).", "searches for saddles and their ends with a learned potential, and not DFT (54 atoms): 17 s on one shared H100.", "rev-vdW-DF2 force constants of an adsorbate by finite differences in our DFT code (54 atoms): 407 s on 16 vCPUs (AMD EPYC)."]}